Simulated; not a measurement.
{"formula": "NH4NiGa2(PO4)3·2H2O", "space_group": "C2/c", "property": "refractive index and optical absorption", "method": {"name": "r²SCAN+U by independent particles, moved to HSE06's gap, without excitons, local fields, phonons or spin–orbit coupling", "program": "dft", "known_error": "We have no test on magnets, and in our tests on 54 other crystals with direct gaps over 1.2 eV, it missed the refractive index measured below the gap by 3% on average."}, "notes": ["In a magnet one shift for all transitions is crude, and those within an ion's own shell, which colour many such crystals, are missing.", "The onsets share the error of HSE06's gap. In our tests on 44 magnetic insulators of 3d metals, HSE06 missed the measured gap, mostly an edge of absorption, by 0.7 eV on average, and was usually too wide.", "Coordinates of k are in the reciprocal axes of the conventional cell.", "The remaining notes are on the crystal's structure and ground state.", "In our tests on oxides of divalent Mn or Ni, the gap in r²SCAN with a U was mostly too narrow, by up to 1.8 eV.", "r²SCAN+U can choose the wrong magnetic order, or give one to a crystal that really has none."], "caution": "The crystal's structure or ground state is in some doubt; see the notes after the results.", "values": {"refractive_index_at_long_wavelengths": 1.6, "electronic_permittivity": 2.56, "refractive_index_at_589_nm": 1.61, "refractive_index_at_589_nm_by_polarisation": {"perpendicular to the ab plane": 1.59, "along a": 1.61, "along b": 1.63}, "birefringence_at_long_wavelengths": 0.036, "birefringence_at_589_nm": 0.038, "abbe_number": 73, "onset_of_direct_absorption_at_1_per_μm_eV": 6.09, "onset_above_band_gap_eV": 0.14, "onset_of_direct_absorption_at_10_per_μm_eV": 7.88, "direct_absorption_at_589_nm_per_μm": 0, "efficiency_of_an_ideal_solar_cell_0.5_μm_thick_by_direct_absorption_percent": 0.0}, "structure": {"cell": {"a": 13.309, "b": 10.105, "c": 8.89, "beta": 107.51}, "sites": [["N", "4e", 0, 0.127, 0.25], ["H", "8f", 0.0373, 0.1867, 0.3422], ["H", "8f", 0.0523, 0.0655, 0.2184], ["H", "8f", 0.1404, 0.2756, 0.0438], ["H", "8f", 0.1456, 0.1276, 0.9934], ["Ni", "4e", 0, 0.7754, 0.25], ["Ga", "8f", 0.171, 0.4261, 0.5683], ["P", "4e", 0, 0.5008, 0.25], ["P", "8f", 0.211, 0.1267, 0.6797], ["O", "8f", 0.0575, 0.4085, 0.3853], ["O", "8f", 0.073, 0.4012, 0.6994], ["O", "8f", 0.1001, 0.1011, 0.687], ["O", "8f", 0.0987, 0.2036, 0.9814], ["O", "8f", 0.2053, 0.4086, 0.1609], ["O", "8f", 0.2274, 0.0411, 0.5458], ["O", "8f", 0.2365, 0.2724, 0.657]], "relaxed_in": "r²SCAN+U (U = 2.4 eV on Ni)", "starting_structure": "a calculated one from the Materials Project"}, "ground_state": {"method": "r²SCAN+U", "program": "dft", "energy_above_hull_meV_per_atom": 0, "magnetic_order": "ferromagnetic", "kind_of_order_is_decided_in_this_method": false}, "notes_on_the_results": {"notes": ["Every transition is moved up by 1.24 eV, which makes the least direct gap 6.04 eV, as in HSE06. The band gap in HSE06 is 5.95 eV, and without a phonon or the flip of a spin nothing is absorbed between the two.", "The transition across r²SCAN+U's least direct gap, at the zone-boundary point k = (1, 0, 0), is weak: its Kane energy 2|p|²/m is 0.07 eV, as a mean over polarisations. That is summed over the 2 transitions within about 0.03 eV of the lowest. The first transition at that point whose mean Kane energy is 1 eV or more lies 2.51 eV higher.", "Some polarisation reaches 1 per μm at 6.04 eV, and at 6.64 eV all of them do, a spread of 0.60 eV. The first polarisation lies at 16° from a and the last nearly perpendicular to the ab plane, 68° apart. In between, the strongest absorption falls back to 1.5 per μm, at 6.46 eV.", "Up to 13 eV, the mean ε₂, smoothed by 0.1 eV, has a peak of 0.20 at 6.2 eV.", "The remaining notes are on the crystal's structure and ground state.", "The magnetic order is undecided, since the lowest states are too close to rank with confidence.", "The gap depends on the order: in r²SCAN+U and on the same k-points, another state, with opposed spins and no net moment, has a gap that is 0.05 eV wider."]}, "run_times": {"this_property": ["HSE06 single point with band energies (58 atoms, 12 k-points, bands at 3 k-points, spin-polarised): 1.8 min on 16 vCPUs (AMD EPYC).", "r²SCAN+U single point with independent-particle optics (58 atoms, 72 k-points, 307 bands, k·p interpolation between the k-points, spin-polarised): 3.2 min on 16 vCPUs (AMD EPYC).", "r²SCAN+U single point with independent-particle optics (58 atoms, 72 k-points, 1 k-point for the optics, 104 empty bands, spin-polarised): 2.2 min on 16 vCPUs (AMD EPYC).", "Together these used 1.9 vCPU-hours."]}}